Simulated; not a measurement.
{"formula": "KY2CuS4", "space_group": "Cmcm", "property": "band gap under pressure", "method": {"name": "r²SCAN, from cells of slightly less and more volume with the shape and atoms relaxed, at 0 K", "program": "dft", "known_error": "In our tests of r²SCAN on nine mostly stiff crystals without moments, the gap's dE/d ln V was on average 1.0 eV from the measured one and its dE/dP 7 meV per GPa, though a soft crystal's error per GPa can be many times that."}, "notes": ["The remaining notes are on the crystal's structure and ground state.", "r²SCAN puts Cu's and Ag's filled d levels too high, so such a compound's gap is typically 0.6 to 1.1 eV too narrow, and can close."], "values": {"gap_slope_with_pressure_meV_per_GPa": -33.2, "gap_slope_with_log_volume_eV": 1.91, "least_direct_gap_slope_with_log_volume_eV": 1.52, "hydrostatic_bulk_modulus_GPa": 57.5}, "structure": {"cell": {"a": 3.951, "b": 13.459, "c": 13.687}, "sites": [["K", "4c", 0, 0.1089, 0.25], ["Y", "8f", 0, 0.3655, 0.0627], ["Cu", "4c", 0, 0.8371, 0.25], ["S", "4a", 0, 0, 0], ["S", "4c", 0, 0.4304, 0.25], ["S", "8f", 0, 0.2631, 0.6117]], "relaxed_in": "r²SCAN", "starting_structure": "a measured one from the Crystallography Open Database"}, "ground_state": {"method": "r²SCAN", "program": "dft", "energy_above_hull_meV_per_atom": 0, "band_gap_eV": 1.19, "magnetic_order": "none"}, "notes_on_the_results": {"notes": ["With 2% less and more volume (steps of 0.02 in ln V), and the shape and atoms relaxed, the pressure changes by +1.20 and −1.10 GPa, which is a bulk modulus of 57.5 GPa. Each 1% of volume changes a by 0.28%, b by 0.41% and c by 0.31%.", "The r²SCAN gap changes by −38 meV when squeezed and by +39 meV when stretched, so dE/d ln V is 1.91 eV and dE/dP is −33.2 meV per GPa.", "The least direct gap changes by −30 meV when squeezed and by +31 meV when stretched, so its dE/d ln V is 1.52 eV and its dE/dP is −26.5 meV per GPa."]}, "run_times": {"this_property": ["r²SCAN relaxation in a fixed cell, 6 runs (16 atoms, 180 k-points): from 15 s (3 steps) to 26 s (4 steps) on 16 vCPUs (AMD EPYC), summing to 2.0 min.", "r²SCAN single point with band energies, 3 runs (16 atoms, 24 k-points, bands at 31 k-points): 16 to 17 s each on 4 vCPUs (AMD EPYC), summing to 50 s.", "Together these used 36 vCPU-minutes."]}}